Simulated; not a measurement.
{"formula": "Ag6W3O8(TeO3)4", "space_group": "C2/c", "property": "point defect", "of": {"defect": "Nb on W's site", "site": ["W", "8f", 0.1648, 0.3074, 0.344]}, "method": {"name": "r²SCAN supercell at one k-point, searched from several starting structures in PBEsol, relaxed in VASP, given its energies by single points in our DFT code, corrected for its size, and set against HSE06's band edges", "program": "VASP 6.6.1 for the supercells' structures, with our DFT code for their energies, our DFT code for the band edges and the permittivity, and pydefect 0.10.1 for the correction", "known_error": "Twenty-four acceptors' levels were 0.26 eV from measured ones on average, and mostly too deep, and localised holes were up to 0.8 eV too deep; formation energies were 0.5 eV off for Schottky and Frenkel pairs, nearly all in halides, and a like calculation of neutral oxygen vacancies was 0.8 eV off. All those tests but the oxygen vacancies' had VASP's energies for the supercells, and not our DFT code's. The cells weren't relaxed again in our DFT code, which would usually change the energies only slightly. A capture's relaxation and emission peak are more sensitive to that."}, "notes": ["Charges from +1 to −1 were calculated, in a supercell of 132 atoms whose images lie 11.7 Å apart. There, at one mean-value k-point, away from Γ, VASP relaxed eleven defect structures with PBEsol, and then, with r²SCAN, the best at each charge that the defect held. A relaxation stops, often at its first step in the second functional, once it is predicted to gain under 4 meV more in the first or 8 meV in the second, and that gain is counted. One that runs out of steps may have up to 50 meV left. The size correction (after Kumagai and Oba) uses a static permittivity of 17 to 28 by axis. Of two sites it is on the one that is lowest at a charge of −1, by 0.38 eV in PBEsol. Its other charges were started only there, and on another site its levels may differ.", "Where Nb has a partly filled d or f shell, its levels are less sure, since r²SCAN misplaces such a shell.", "Only the nearest neighbours are listed, so longer bonds may be left out. In such a compound of W, HSE06's gap may be too wide as well as too narrow, and the levels' depths err with it. The edges' error also passes into the formation energies of charged states, and of those with a shallow or localised carrier.", "The remaining notes are on the crystal's structure and ground state.", "r²SCAN puts Cu's and Ag's filled d levels too high, so such a compound's gap is typically 0.8 to 1.5 eV too narrow, and can close.", "With spin–orbit coupling a gap in r²SCAN is usually too narrow, so it needn't be nearer the real one than the gap without."], "caution": "Some of these results are doubtful; see the notes after them.", "values": {"host_band_gap_eV": 3.89, "stable_charges": [0, -1], "further_charges_may_be_stable": true, "transition_levels": [{"charges": "0/-1", "above_valence_band_eV": 1.02, "below_conduction_band_eV": 2.87, "kind": "hole localised at the defect"}], "formation_energy_with_fermi_level_at_valence_band_top_eV": {"+1": 1.75, "0": 0.97, "-1": 2.0}, "formation_energy_with_fermi_level_in_mid_gap_eV": 0.05, "growth_for_these_energies": {"chemical_potentials_from_elements_at_0_K_eV": {"Nb": -8.1, "W": -6.82}, "in_equilibrium_with": ["the phases into which the crystal would decompose, in its place", "solid WO₃ from the Materials Project", "solid Ag₁₃O₆Te (structure by analogy)", "solid AgTeO₃ from the Materials Project", "solid Ag₂WTe₄O₁₂ (structure by analogy)", "solid Nb₁₂WO₃₃ from the Materials Project"]}, "unpaired_electrons": {"0": 1, "-1": 0}, "capture_of_a_carrier": {"charge_before": 0, "captures": "electron", "zero_phonon_line_eV": 2.87, "relaxation_energy_eV": 0.7, "mean_phonon_energy_meV": 58, "huang_rhys_factor": null, "classical_barrier_to_nonradiative_capture_eV": 1.68, "emission_peak_if_radiative_eV": 2.17, "emission_width_at_300_K_eV": 0.53}}, "structure": {"cell": {"a": 29.822, "b": 6.733, "c": 9.532, "beta": 91.77}, "sites": [["Ag", "8f", 0.0289, 0.1014, 0.4054], ["Ag", "8f", 0.1062, 0.15, 0.7025], ["Ag", "8f", 0.1846, 0.1819, 0.9814], ["W", "4e", 0, 0.5645, 0.25], ["W", "8f", 0.1648, 0.3074, 0.344], ["Te", "8f", 0.08, 0.3584, 0.037], ["Te", "8f", 0.2293, 0.3687, 0.6455], ["O", "8f", 0.0296, 0.3053, 0.1482], ["O", "8f", 0.0329, 0.2726, 0.6518], ["O", "8f", 0.0463, 0.4968, 0.8893], ["O", "8f", 0.0828, 0.1156, 0.9465], ["O", "8f", 0.1248, 0.1861, 0.2304], ["O", "8f", 0.1473, 0.4392, 0.8369], ["O", "8f", 0.1499, 0.2374, 0.5163], ["O", "8f", 0.2075, 0.367, 0.1743], ["O", "8f", 0.2091, 0.0567, 0.336], ["O", "8f", 0.2278, 0.4119, 0.4474]], "relaxed_in": "r²SCAN", "starting_structure": "a measured one from the Crystallography Open Database"}, "ground_state": {"method": "r²SCAN", "program": "our DFT code", "energy_above_hull_meV_per_atom": 10, "magnetic_order": "none"}, "notes_on_the_results": {"notes": ["Aligned by the mean electrostatic potential, HSE06's valence-band top lies 0.78 eV below r²SCAN's, and its conduction-band bottom 0.37 eV above r²SCAN's, whose gap is 2.73 eV with the supercell's settings. These values leave out spin–orbit coupling, which narrows the ground state's gap by 0.11 eV. Unless it is said below, a deep level stays put while those edges move, so its depth changes by that edge's shift.", "The formation energies and levels are from single points in our DFT code with r²SCAN, at the same k-point, on the structures that VASP relaxed: the perfect cell's and the defect's at charges of +1 and −1, and also as the trapped hole distorts it. The elements' energies are our DFT code's too, as the chemical potentials are. The structures, the spins, the orbitals that decide which states count and the relaxation that follows a capture are VASP's. So are r²SCAN's own gap and band edges above, and the energy by which the perfect crystal traps a carrier, which therefore compares only roughly with the energies here.", "At the level (0/−1) the hole is localised on a single Ag (one with 5 O neighbours). Its energy is taken from the orbital that it empties, in the distorted cell with that orbital filled, since r²SCAN would spread it out, and moves with the valence-band top from r²SCAN to HSE06. It isn't known whether the defect can turn positive, since no starting structure put a second hole into the first one's distortion.", "At a charge of −1, it has 5 O at 1.86 to 2.26 Å, where W had 5 O at 1.78 to 2.15 Å. At a charge of 0 the defect has the localised hole. 64% of its orbital is on one Ag, with 6% on one O nearby. The Ag's 5 bonds to O, of 2.27 to 2.61 Å, change by between −0.31 and +0.17 Å. The Ag moves 0.38 Å relative to those neighbours.", "At a charge of +1 it or the atoms near it can rearrange, but the best such structure that was found misses being stable by 0.77 eV where it comes nearest: it has 6 O at 1.82 to 2.23 Å, where W had 6 O at 1.78 to 2.21 Å, and lies 0.5 Å off the site, and 2 O atoms have moved 0.7 to 0.9 Å off their sites, and two O have formed a bond of 1.49 Å.", "By these energies the crystal can't form from O₂ at 1000 K and 1 bar (−1.10 eV for O), so, of the growths that its competing phases allow, the one that needs the least of that gas is taken, whether or not it is the best. These energies put the crystal 10 meV per atom above its competing phases of other formulas, which is within the functional's error, so it is taken as level with them, which narrows the chemical potentials' range or fixes them.", "At a charge of 0 the defect can capture an electron from the conduction-band bottom, which frees 2.87 eV. The atoms then move, by 6.6 amu^½ Å in mass-weighted distance, and give 0.70 eV to phonons, so the emission peaks at 2.17 eV. Of that relaxation, 0.21 eV is the correction for the cell's size, mostly for the ions' polarisation beyond it. The motion and its forces are only those within the cell. By the forces that set off that motion, the phonons' mean energy is 58 meV, and so the Huang–Rhys factor is 12. That makes the band 0.47 eV wide at half its height in the cold, and 0.53 eV at 300 K. The two states' parabolas cross 1.7 eV up, which is the classical barrier to capture without light. Any error in HSE06's gap passes into these energies. Stiff modes rule the phonons' mean energy, and far softer ones the atoms' motion, so that Huang–Rhys factor can't be trusted. This isn't the light of a transition within Nb's own d or f shells, which wasn't calculated. The electron is taken from its band's edge, though by this method it first traps itself in this crystal, by 0.75 eV, which would lower the zero-phonon line by as much. In our tests in GaN, this method's emission peaks were 0.15 to 0.9 eV too low.", "By this method a hole also traps itself in the perfect crystal, by 0.73 eV, so no more than the rest of its depth binds it to the defect.", "With the Fermi level less than 1.89 eV below the conduction-band bottom its energy is below zero, so it would form until it had pushed the Fermi level back.", "The remaining notes are on the crystal's structure and ground state.", "The ground state's band edges weren't searched for again with spin–orbit coupling, so its gap with that may be too wide."]}, "run_times": {"this_property": ["Our DFT code, r²SCAN single point (66 atoms, 15 k-points): 19 s on 16 vCPUs (AMD EPYC).", "Our DFT code, HSE06 single point with band energies (66 atoms, 6 k-points, bands at 5 k-points): 8.6 min on 32 vCPUs (AMD EPYC).", "Our DFT code, r²SCAN single point with band energies (66 atoms, 25 k-points, bands at 4 k-points): 22 s on 16 vCPUs (AMD EPYC).", "Our DFT code, r²SCAN DFPT Γ-point phonons, permittivity and Born charges with their ground state (66 atoms, 25 k-points, further k-points of its own for the field's response): 34 min on 16 vCPUs (AMD EPYC).", "pydefect, finite-size charge corrections, 20 runs: 2 to 8 s each on 4 vCPUs, summing to 77 s.", "Our DFT code, r²SCAN single point, 4 runs (132 atoms, 1 k-point): from 58 s to 2.2 min (charged cell) on 4 vCPUs (Intel Xeon), summing to 6.8 min.", "Our DFT code, r²SCAN single point with band energies (66 atoms, 25 k-points, bands at 12 k-points): 2.6 min on 4 vCPUs (Intel Xeon).", "Its runs, timed or not, include those on the perfect crystal, and any on an element, but not those behind its hull of competing phases."]}}